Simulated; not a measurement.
{"formula": "Gd2O3", "space_group": "R-3c", "property": "lattice thermal conductivity", "of": {"temperature_K": 600}, "method": {"name": "the phonons' Boltzmann equation with three-phonon, four-phonon and isotope scattering but none by spins, and wave-like tunnelling between branches, on forces from r²SCAN", "program": "The DFT code, phono3py 4.13 and FourPhonon 1.3, with our own scripts for the force constants", "known_error": "In our test of r²SCAN near 300 K on 7 crystals with such strongly damped phonons, it was typically a factor of 1.4 from the measured value, and mostly too low. None of those was a metal or a magnet, or held hydrogen."}, "notes": ["The conductivity is a mean over directions, for the perfect lattice as it is at 0 K, whether or not that survives to this temperature.", "The force constants were fitted to the forces in 96 randomly displaced supercells, with Born charges found by perturbation theory with PBEsol, on the crystal as relaxed in that.", "The forces are those of the antiferromagnetic state that was calculated, at 0 K. Heat that the spins carry is left out, and so is their scattering of phonons. That scattering would lower the lattice's part, above all where the spins are disordered. In our test at 300 K, MnF₂, MnO and MnTe, and NiO and Fe₂O₃ with a U, came out at 0.7 to 1.4 times their measured conductivities, but Cr₂O₃ at 3.4 times.", "The strongest bonds set the cubic forces' share, which says little of a loosely held atom.", "The carriers' medians are weighted by the heat that each mode carries, and that of the free path needn't be the product of the other two. These medians follow whichever modes still carry the heat, so more scattering can raise them.", "Branches are counted from the lowest at each wavevector.", "The phonons' mesh has 1,089 wavevectors, and a listed mode's share of the heat is that of all its equivalent wavevectors together. The modes nearest Γ also stand for the longer waves that the mesh misses, so their shares, and those of the lowest frequencies, depend on the mesh.", "Tunnelling between branches is in the conductivity, and is left out of the shares of the heat and of the medians.", "The heat capacity and the diffusivity too are the vibrations' alone.", "Wavevectors q are in the reciprocal axes of the conventional cell.", "The remaining notes are on the crystal's structure and ground state.", "The gap in r²SCAN is typically 20 to 30% too narrow, by our tests.", "r²SCAN can choose the wrong magnetic order, or give one to a crystal that really has none."], "caution": "Some of these results are doubtful; see the notes after them.", "structure": {"cell": {"a": 5.899, "c": 15.235}, "sites": [["Gd", "12c", 0, 0, 0.1406], ["O", "18e", 0.2907, 0, 0.25]], "relaxed_in": "r²SCAN", "starting_structure": "a calculated one from the Alexandria database"}, "values": {"conductivity_W_per_m_K": 4.7, "conductivity_by_axis_W_per_m_K": {"a": 5.0, "b": 5.0, "c": 4.2}, "isotopically_pure_conductivity_W_per_m_K": 4.7, "conductivity_in_100_nm_grains_W_per_m_K": 3.2, "conductivity_by_axis_within_one_100_nm_grain_W_per_m_K": {"a": 3.5, "b": 3.5, "c": 2.8}, "frequency_below_which_heat_is_carried_in_100_nm_grains_cm-1": {"50%": 67, "90%": 164}, "percent_of_heat_by_the_lowest_three_branches_in_100_nm_grains": 64, "lattice_thermal_diffusivity_mm2_per_s": 1.8, "isochoric_heat_capacity_MJ_per_m3_K": 2.58, "heat_carriers": {"median_free_path_nm": 39, "median_speed_km_per_s": 2.6, "median_lifetime_ps": 12, "percent_of_heat_capacity_that_carries_half_the_heat": 0.68}, "frequency_below_which_heat_is_carried_cm-1": {"50%": 51, "90%": 143}, "percent_of_heat_by_frequency_cm-1": {"0 to 20": 9, "20 to 40": 27, "40 to 60": 22, "60 to 80": 14, "80 to 100": 9, "100 to 120": 5, "120 to 140": 4, "140 to 160": 3, "160 to 180": 2, "180 to 200": 1, "over 200": 5}, "percent_of_heat_by_branch": {"1": 19, "2": 31, "3": 26, "4": 4, "5": 3, "6": 3, "7 to 30": 14}, "modes_that_carry_the_most_heat": [{"branch": 3, "at": "q = (1/11, 0, 0)", "equivalent_wavevectors": 6, "frequency_cm-1": 34, "speed_km_per_s": 5.6, "lifetime_ps": 38, "percent_of_heat": 6.5}, {"branch": 2, "at": "q = (1/11, 0, 0)", "equivalent_wavevectors": 6, "frequency_cm-1": 17, "speed_km_per_s": 2.8, "lifetime_ps": 100, "percent_of_heat": 4.3}, {"branch": 1, "at": "q = (1/11, 0, 0)", "equivalent_wavevectors": 6, "frequency_cm-1": 16, "speed_km_per_s": 2.7, "lifetime_ps": 69, "percent_of_heat": 2.7}, {"branch": 3, "at": "q = (1/11, 0, 1/3)", "equivalent_wavevectors": 6, "frequency_cm-1": 47, "speed_km_per_s": 5.0, "lifetime_ps": 18, "percent_of_heat": 2.7}, {"branch": 2, "at": "q = (0, 1/11, 1/3)", "equivalent_wavevectors": 6, "frequency_cm-1": 27, "speed_km_per_s": 2.9, "lifetime_ps": 55, "percent_of_heat": 2.6}, {"branch": 2, "at": "q = (1/11, 0, 1/3)", "equivalent_wavevectors": 6, "frequency_cm-1": 24, "speed_km_per_s": 2.5, "lifetime_ps": 69, "percent_of_heat": 2.5}, {"branch": 3, "at": "q = (0, 0, 1/3)", "equivalent_wavevectors": 2, "frequency_cm-1": 32, "speed_km_per_s": 4.2, "lifetime_ps": 52, "percent_of_heat": 2.4}, {"branch": 1, "at": "q = (0, 1/11, 1/3)", "equivalent_wavevectors": 6, "frequency_cm-1": 24, "speed_km_per_s": 2.5, "lifetime_ps": 59, "percent_of_heat": 2.2}], "heat_capacity_weighted_anharmonic_linewidth_percent_of_frequency": 4.6, "cubic_forces_at_classical_thermal_displacements_percent_of_harmonic": 22, "four_phonon_percent_of_heat_carrying_phonons_scattering": 7, "tunnelling_percent_of_conductivity": 9}, "ground_state": {"method": "r²SCAN", "program": "dft", "energy_above_hull_meV_per_atom": 49, "magnetic_order": "antiferromagnetic"}, "notes_on_the_results": {"notes": ["The conductivity would be 7% higher without four-phonon scattering, and unchanged in the relaxation-time approximation.", "Our own correction for the longest sound waves, which phono3py's mesh samples poorly, gives 12% of the conductivity.", "The grains' walls are taken to scatter every phonon. The conductivity in grains includes 0.42 W/(m K) of tunnelling, which was calculated again with the walls' scattering added to the modes' widths. The values by axis within one grain include tunnelling.", "Tunnelling isn't calculated again for the mean values without four-phonon scattering and with one isotope of each element, but is held at 0.42 W/(m K).", "By the fitted force constants, the lowest optical mode at Γ is 113 cm⁻¹, moving the atoms mostly along c, with 100% of its kinetic energy on Gd; and the lowest mode of the waves that double the cell, at q = (0, 1/2, 1), is 68 cm⁻¹, with 91% of its kinetic energy on Gd. A mode can be low because its atoms are heavy, so these shares needn't show which atom is held most loosely.", "At 600 K its phonons are strongly damped. Heat then also shifts their frequencies, which is left out, and can change the value by a third or more.", "A separate calculation of its harmonic spectrum, by frozen waves, found no imaginary mode at its own wavevectors.", "The remaining notes are on the crystal's structure and ground state.", "The crystal lies 49 meV per atom above another structure of this formula, a measured one (COD 4004084) in space group Ia-3."]}, "run_times": {"this_property": ["Drawing of randomly displaced supercells: 1 s on 4 vCPUs (AMD EPYC).", "r²SCAN single point, 90 runs (spin-polarised): from 12 s (30 atoms, 12 k-points) to 33 s (50 atoms, 9 k-points) on 16 vCPUs (AMD EPYC), summing to 28 min.", "r²SCAN single point, 10 runs (spin-polarised): from 34 s (30 atoms, 6 k-points) to 45 s (40 atoms, 4 k-points) on 4 vCPUs (AMD EPYC), summing to 6.9 min.", "PBEsol single point, 2 runs (10 atoms, spin-polarised): 11 s (4×4×4 k-mesh) and 33 s (320 k-points) on 4 vCPUs (AMD EPYC).", "PBEsol relaxation (10 atoms, 4×4×4 k-mesh, spin-polarised, 6 steps): 23 s on 4 vCPUs (AMD EPYC).", "PBEsol single point with band energies, 2 runs (10 atoms, 320 k-points, spin-polarised): 39 s (bands at 44 k-points) and 48 s (bands at 62 k-points) on 4 vCPUs (AMD EPYC).", "PBEsol DFPT permittivity and Born charges with their ground state (10 atoms, 4×4×4 k-mesh, further k-points of its own for the field's response, spin-polarised): 18 s on 16 vCPUs (AMD EPYC).", "phono3py and FourPhonon, phonon Boltzmann transport with three-phonon scattering and randomly sampled four-phonon processes, after a fit of force constants to given forces (10 atoms, 1,089 three-phonon q-points): 3.6 min on 16 vCPUs (AMD EPYC).", "Together these used 9.2 vCPU-hours."]}}